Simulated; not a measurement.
{"formula": "Y2Ru5SiB2", "space_group": "P4/mbm", "property": "Mössbauer parameters", "of": {"nucleus": "99Ru"}, "method": {"name": "r²SCAN", "program": "dft", "known_error": "In our tests its isomer shifts missed 11 measured ones by 0.06 mm/s on average, of a range of 1.9."}, "notes": ["The parameters are for atoms at rest. Velocities are for the γ ray of 89.4 keV. The coupling is eQVzz, for the excited level's tabulated quadrupole moment Q of +231 mb (Stone, IAEA, INDC(NDS)-0833, 2021). A site's number counts its element's sites in the structure's order.", "The isomer shift is against Ru metal, from the density at the nucleus by a straight line that is fitted to the measured shifts of 11 sites. Four of those are complex ions, which we calculated in salts of our own choice. We haven't compared this nucleus's calculated couplings with measured ones.", "Where the asymmetry is near 1, the signs and Vzz's axis say little."], "caution": "Some of these results are doubtful; see the notes after them.", "values": {"sites": {"Ru1": {"isomer_shift_mm_per_s": -0.15, "quadrupole_coupling_mm_per_s": 0.68, "Vzz_1e21_V_per_m2": 8.82, "asymmetry": 0.55, "Vzz_axis": "at right angles to c"}, "Ru2": {"isomer_shift_mm_per_s": -0.33, "quadrupole_coupling_mm_per_s": 0.23, "Vzz_1e21_V_per_m2": 3.02, "asymmetry": 1.0}}, "mean_isomer_shift_mm_per_s": -0.29}, "structure": {"cell": {"a": 9.456, "c": 3.058}, "sites": [["Y", "4g", 0.1758, 0.6758, 0], ["Ru", "2c", 0, 0.5, 0.5], ["Ru", "8j", 0.0677, 0.2121, 0.5], ["Si", "2a", 0, 0, 0], ["B", "4g", 0.377, 0.877, 0]], "relaxed_in": "r²SCAN", "starting_structure": "a calculated one from the Alexandria database"}, "ground_state": {"method": "r²SCAN", "program": "dft", "energy_above_hull_meV_per_atom": 40, "magnetic_order": "none"}, "notes_on_the_results": {"notes": ["At Ru2, a coarser mesh of k-points changes the quadrupole coupling by 0.03 mm/s.", "At Ru2 the asymmetry is so near 1 that the quadrupole coupling and Vzz have no sign.", "By Löwdin's projections, Ru1's d orbitals hold 7.30 electrons, and dxy + dx²−y² − (dxz + dyz)/2 − dz² is −0.40, with z along the axis of Vzz; Ru2's d orbitals hold 7.39 electrons, and dxy + dx²−y² − (dxz + dyz)/2 − dz² is +0.19, with z along the axis of Vzz. These counts move charge from anions to cations, so they compare only between sites with like neighbours, and to about 0.03 electron. A positive imbalance makes Vzz more positive, but uneven p orbitals, which aren't counted, often outweigh it."]}, "run_times": {"this_property": ["r²SCAN single point with electric field gradients, 2 runs (20 atoms): 14 s (324 k-points) and 18 s (700 k-points) on 16 vCPUs (AMD EPYC).", "r²SCAN single point (20 atoms, 324 k-points): 18 s on 16 vCPUs (AMD EPYC).", "Together these used 13 vCPU-minutes."]}}